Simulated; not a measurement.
{"formula": "Si3O2Cl8", "space_group": "Pnma", "property": "Bader charges", "method": {"name": "r²SCAN+rVV10, with Bader's analysis of the density", "program": "our DFT code", "known_error": "In our tests on over 100 crystals, our DFT code's and VASP's mean charges of an element differed by 0.01 e in the median, and by about 0.3 e at most, in perchlorates, where our DFT code's match a calculation with all the electrons."}, "notes": ["Sites are numbered by element in the order of the structure's list, and are given only where an element's atoms differ by 0.05 e or more.", "A Bader charge is not an oxidation state: in a salt it's usually smaller, and in an alloy it also counts how the atoms share the space.", "Our own script averages the atoms' charges, and gives any maximum of the density on a bond between two like atoms of a non-metal or metalloid to those atoms.", "The remaining notes are on the crystal's structure and ground state.", "In a crystal of molecules, the gap in r²SCAN+rVV10 was typically 35 to 45% narrower than by G₀W₀ in our tests."], "structure": {"cell": {"a": 10.535, "b": 20.195, "c": 6.119}, "sites": [["Si", "4c", 0.212, 0.25, 0.0278], ["Si", "8d", 0.083, 0.1142, 0.1172], ["O", "8d", 0.1496, 0.1857, 0.1393], ["Cl", "4c", 0.1802, 0.25, 0.7017], ["Cl", "4c", 0.4003, 0.25, 0.0854], ["Cl", "8d", 0.0531, 0.0789, 0.4208], ["Cl", "8d", 0.0841, 0.6234, 0.0429], ["Cl", "8d", 0.1984, 0.0519, 0.9511]], "relaxed_in": "r²SCAN+rVV10", "starting_structure": "a measured one from the Crystallography Open Database"}, "values": {"mean_charges_e": {"Si": 3.15, "O": -1.68, "Cl": -0.76}, "charges_of_unlike_sites_e": {"Si1": 3.21, "Si2": 3.12}, "mean_basin_volumes_Å3": {"Si": 3.7, "O": 17.6, "Cl": 34.7}}, "ground_state": {"method": "r²SCAN+rVV10", "program": "our DFT code", "energy_above_hull_meV_per_atom": 12, "magnetic_order": "none"}, "run_times": {"this_property": ["Our DFT code, r²SCAN+rVV10 single point with Bader charges (52 atoms, 30 k-points): 69 s on 16 vCPUs (Intel Xeon)."]}}